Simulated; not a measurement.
{"formula": "LiNb3O8", "space_group": "Cmcm", "property": "point defect", "of": {"defect": "interstitial H"}, "method": {"name": "HSE06 supercell at one k-point, with the atoms held where r²SCAN left them after a search in PBEsol, and corrected for its size", "program": "VASP 6.6.1, with our DFT code for the band gap and the permittivities, and pydefect 0.10.1 for the correction"}, "notes": ["Charges from +1 to −1 were calculated, in a supercell of 72 atoms whose images lie 9.6 Å apart. There, at one mean-value k-point, away from Γ, VASP relaxed eleven defect structures with PBEsol, and then, with r²SCAN, the best at each charge that the defect held. A relaxation stops, often at its first step in the second functional, once it is predicted to gain under 4 meV more in the first or 8 meV in the second, and that gain is counted. One that runs out of steps may have up to 50 meV left. The size correction (after Kumagai and Oba) uses a static permittivity of 7 to 22 by axis.", "Only its likeliest places were calculated, so a lower one may have been missed. Only the nearest neighbours are listed, so longer bonds may be left out.", "In such a compound of Nb, HSE06's gap may be too wide as well as too narrow, and the levels' depths err with it.", "The remaining notes are on the crystal's structure and ground state.", "In a wide-gap oxide of Ti, V, Nb, Ta, Mo or W, the gap in r²SCAN is typically 0 to 15% below the measured edge of absorption, by our tests."], "caution": "Some of these results are doubtful; see the notes after them.", "values": {"host_band_gap_eV": 4.15, "stable_charges": [1, 0], "further_charges_may_be_stable": true, "transition_levels": [{"charges": "+1/0", "above_valence_band_eV": null, "below_conduction_band_eV": null}]}, "structure": {"cell": {"a": 3.804, "b": 20.675, "c": 8.832}, "sites": [["Li", "4c", 0, 0.0139, 0.25], ["Nb", "4c", 0, 0.2596, 0.25], ["Nb", "8f", 0, 0.1274, 0.5562], ["O", "4c", 0, 0.788, 0.25], ["O", "4c", 0, 0.9208, 0.25], ["O", "8f", 0, 0.0645, 0.0746], ["O", "8f", 0, 0.2039, 0.0919], ["O", "8f", 0, 0.3469, 0.0909]], "relaxed_in": "r²SCAN", "starting_structure": "a guess, made by putting other elements into another crystal's structure, and relaxing or resizing it with learned potentials"}, "ground_state": {"method": "r²SCAN", "program": "our DFT code", "energy_above_hull_meV_per_atom": 36, "magnetic_order": "none"}, "notes_on_the_results": {"notes": ["VASP then ran HSE06 on two of the defect's structures and on the perfect cell, with the atoms held. Those are the states that were stable in r²SCAN or might become so, and the hybrid hasn't tested any other charge. The valence-band top is the perfect cell's highest level, moved by r²SCAN's step from its k-point to the true top, and the gap of 4.1 eV is HSE06's by our DFT code.", "A carrier is widely spread in the hybrid. In so small a cell its exchange with itself and the size correction then make its level too deep, so that isn't settled.", "As the Fermi level rises through the gap, the defect's charge goes from +1 to 0. (+1/0) isn't settled, and came out 3.95 eV above the valence-band top and 0.20 eV below the conduction-band bottom. No negative state was found to be stable in the gap (but no starting structure put a second electron into the first one's distortion).", "Counting from the valence-band top, the study from r²SCAN's energies, in the same gap, has (+1/0) at 3.88 eV. That study's energy at a charge of 0 isn't plain r²SCAN's, whose self-interaction tends to spread a carrier. The trapped electron's energy is taken from its orbital, as calculated in the same structure without that carrier. Not all of that study's levels are settled.", "At a charge of +1, it has 2 O at 1.10 to 1.32 Å. At a charge of 0, with one unpaired electron and 36% of the atoms' spin on one Nb, it has 1 O at 1.08 Å.", "At a charge of 0 a carrier has a wide orbital, which in so small a cell gains up to 0.13 eV too much by exchange with itself, so it may be bound that much less.", "The remaining notes are on the crystal's structure and ground state.", "The crystal lies 36 meV per atom above another structure of this formula, a measured one (COD 9015591) in space group P2_1/c."], "on_the_method": {"known_error": "This sort of defect wasn't checked systematically, but donors' levels deeper than 0.1 eV were 0.3 eV from measured ones on average, and anion vacancies' 0.5 eV."}}, "run_times": {"this_property": ["Our DFT code, r²SCAN single point (24 atoms, 36 k-points): 11 s on 4 vCPUs (AMD EPYC).", "Our DFT code, HSE06 single point with band energies (24 atoms, 36 k-points, bands at 1 k-point): 84 s on 16 vCPUs (AMD EPYC).", "Our DFT code, r²SCAN single point with band energies (24 atoms, 80 k-points, bands at 4 k-points): 22 s on 4 vCPUs (AMD EPYC).", "Our DFT code, r²SCAN DFPT Γ-point phonons, permittivity and Born charges with their ground state (24 atoms, 36 k-points, further k-points of its own for the field's response): 49 s on 16 vCPUs (AMD EPYC).", "pydefect, finite-size charge corrections, 16 runs: 2 to 3 s each on 4 vCPUs, summing to 37 s.", "Its runs, timed or not, include those on the perfect crystal, and the semilocal search for the defect's structures."]}}